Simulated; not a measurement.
{"formula": "Sb8Te9", "space_group": "R-3m", "property": "Seebeck coefficient against doping and temperature", "of": {"carriers": "electrons"}, "method": {"name": "Boltzmann equation at a constant relaxation time, on r²SCAN's bands with spin–orbit coupling and without rVV10", "program": "The DFT code and BoltzTraP2 26.3.1", "known_error": "In our tests on six undoped semimetals at 300 K, it had the wrong sign in four, and missed the measured coefficients by 9 to 177 μV/K. In later tests with the DFT code on ScAs and WSi₂, whose bands overlap by over 1 eV, it had the right signs, and missed their small coefficients by up to 7 μV/K. In our tests on 18 doped crystals with gaps under 1 eV in r²SCAN, it missed 76 measured coefficients by 24 μV/K in the median, and nine in ten by under 100. Our checks add no k-points between the lines that a note describes, so a value can occasionally be off by several times what they show, above all where many bands cross near an edge, as in a supercell."}, "notes": ["Each mass is that of one parabolic band with as many electrons and the same conductivity or Seebeck coefficient. Those are of the electrons alone, and count the undoped crystal's own among them.", "The values without an axis are for grains of all orientations side by side.", "While one sign of carrier conducts, the coefficient depends on how the relaxation time changes with energy, and not on its length. The second set of values has scattering in proportion to the density of states, which in doped crystals missed measurements by more, nearly always falling short, and sometimes had the wrong sign. Among undoped semimetals it had the measured sign in CoSi, NbP, NbAs, TaAs and ScAs, but on r²SCAN's bands not in Fe₂VAl.", "The highest power factor is sought among the dopings of 10¹⁷ to 10²¹ per cm³ that give the coefficient the carriers' own sign, and leave the Fermi level within 0.5 eV of the overlap.", "Doping only moves the Fermi level in the static crystal's bands, which is crude at 10²¹ per cm³. Phonon drag and polarons are left out, and whether the crystal can be so doped or so heated isn't calculated."], "caution": "Some of these results are doubtful; see the notes after them.", "values": {"net_doping_per_cm3": [1e+18, 1e+19, 1e+20, 1e+21], "seebeck_coefficient_microvolt_per_K": {"300 K": [60, 30, -33, -46], "600 K": [20, 6, -78, null], "900 K": [-9, null, null, null]}, "seebeck_coefficient_with_scattering_by_density_of_states_microvolt_per_K": {"300 K": [0, -9, -3, null], "600 K": [-27, -29, -14, null], "900 K": [-17, -17, -13, null]}, "seebeck_coefficient_by_axis_microvolt_per_K": {"a": {"300 K": [51, 19, -32, -46], "600 K": [14, 0, -74, -80], "900 K": [-9, -17, -83, -104]}, "c": {"300 K": [136, 145, -47, null], "600 K": [null, null, null, null], "900 K": [null, null, null, null]}}, "conductivity_over_relaxation_time_1e18_per_ohm_m_s": {"300 K": [3.4, 3.1, 7.7, null], "600 K": [5.4, 5.3, 7.5, null], "900 K": [7.7, 7.7, 8.9, null]}, "conductivity_over_relaxation_time_by_axis_1e18_per_ohm_m_s": {"a": {"300 K": [4.6, 4.2, 11, 62], "600 K": [7.4, 7.3, 11, 56], "900 K": [10, 11, 12, 50]}, "c": {"300 K": [1.1, 0.84, 0.72, null], "600 K": [1.3, 1.3, null, null], "900 K": [null, null, null, null]}}, "undoped_seebeck_coefficient_microvolt_per_K": {"300 K": 63, "600 K": 21, "900 K": -8}, "undoped_seebeck_coefficient_with_scattering_by_density_of_states_microvolt_per_K": {"300 K": 0, "600 K": -26, "900 K": -17}, "undoped_seebeck_coefficient_by_axis_microvolt_per_K": {"a": {"300 K": 54, "600 K": 15, "900 K": -8}, "c": {"300 K": 134, "600 K": null, "900 K": null}}, "undoped_conductivity_over_relaxation_time_1e18_per_ohm_m_s": {"300 K": 3.5, "600 K": 5.4, "900 K": 7.7}, "undoped_conductivity_over_relaxation_time_by_axis_1e18_per_ohm_m_s": {"a": {"300 K": 4.6, "600 K": 7.4, "900 K": 10}, "c": {"300 K": 1.2, "600 K": 1.4, "900 K": null}}, "undoped_carriers_of_each_sign_per_cm3": {"300 K": 1.3e+19, "600 K": 3.2e+19, "900 K": 6.2e+19}, "fermi_level_above_the_conduction_band_bottom_eV": {"300 K": [0.08, 0.1, 0.23, 0.5], "600 K": [0.1, 0.11, 0.21, 0.48], "900 K": [0.11, 0.12, 0.18, 0.45]}, "conductivity_mass_in_electron_masses": {"300 K": [0.29, 0.3, 0.36, null], "600 K": [0.34, 0.35, 0.42, null], "900 K": [0.44, 0.44, 0.49, null]}, "seebeck_mass_in_electron_masses": {"300 K": [0.3, 0.33, 0.24, 1.5], "600 K": [0.36, 0.37, 0.42, null], "900 K": [0.53, null, null, null]}, "highest_power_factor_over_relaxation_time_1e10_W_per_m_K2_s": {"300 K": null, "600 K": null, "900 K": null}, "doping_at_that_power_factor_per_cm3": {"300 K": null, "600 K": null, "900 K": null}, "seebeck_coefficient_at_that_power_factor_microvolt_per_K": {"300 K": null, "600 K": null, "900 K": null}, "overlap_of_these_bands_eV": 0.09}, "structure": {"cell": {"a": 4.293, "c": 103.94}, "sites": [["Sb", "6c", 0, 0, 0.1179], ["Sb", "6c", 0, 0, 0.174], ["Sb", "6c", 0, 0, 0.3523], ["Sb", "6c", 0, 0, 0.4133], ["Te", "3a", 0, 0, 0], ["Te", "6c", 0, 0, 0.0637], ["Te", "6c", 0, 0, 0.2343], ["Te", "6c", 0, 0, 0.2981], ["Te", "6c", 0, 0, 0.4676]], "relaxed_in": "r²SCAN+rVV10", "starting_structure": "a measured one from the Crystallography Open Database"}, "ground_state": {"method": "r²SCAN+rVV10", "program": "dft", "energy_above_hull_meV_per_atom": null, "magnetic_order": "none"}, "notes_on_the_results": {"notes": ["The undoped crystal's own electrons and holes change the coefficient by 10 μV/K or more up to 10¹⁹ per cm³ at 300 K, up to 10²⁰ at 600 K and up to 10²⁰ at 900 K, and the second set's often at heavier doping and lower temperature too. Those values, of which some even have their sign reversed, hang on the overlap, and on giving electrons and holes the same relaxation time. r²SCAN can close a real gap. HSE06 gives these bands no gap.", "The bands have an overlap of 0.09 eV, against a gap or overlap of under 0.05 eV without spin–orbit coupling. A narrow gap or an overlap can change much with the method, and these results with it.", "The sums count the calculated bands' states within 1.2 eV of the band edges, with BoltzTraP2's limit on the Fermi function's argument (fd._FD_XMAX) set to 60. For the second set, our script finds the mean squared velocity at each energy in bins of 0.005 meV, on up to eight randomly shifted k-meshes.", "BoltzTraP2 interpolated the bands from 1,184 k-points that symmetry leaves distinct, and misses further points near the edges by about 2 meV. The crystal's lattice planes lie up to 34.6 Å apart, so each k-point near a band edge was put on a line of 16 across the zone, at right angles to those planes. As a check, the sums were repeated with lines of half as many, and with a Fourier series that is smoother from one line to the next, and on a coarser mesh of the interpolated bands, each time with other random shifts. That changes the given tables of Seebeck coefficients and conductivities by 5% or less, with a coefficient's size taken as at least 86 μV/K and at most 500. Any that it changes by over 5%, or doesn't give, is null, as is an axis's coefficient wherever its conductivity is. So is any mass or power factor that rests on one, or itself changes by over 10%, or whose best doping isn't settled.", "If the real crystal has a gap, even HSE06 may leave it too narrow or closed, since the structure was relaxed without one, which can move the bonds that set it.", "The undoped values hang on the overlap, and the coefficient above all on the assumption that electrons and holes have the same relaxation time. At 600 K the two sets disagree even in its sign, so the bands alone don't settle it.", "The remaining notes are on the crystal's structure and ground state.", "The ground state's bands, in r²SCAN+rVV10, touch or overlap only slightly, and that functional can close a real gap.", "Spin–orbit coupling takes the ground state's density of states at the Fermi level from 0.01 to 0.03 per eV per atom."]}, "run_times": {"this_property": ["r²SCAN single point, 2 runs (17 atoms): 14 s (49 k-points) and 14 s (100 k-points) on 4 vCPUs (AMD EPYC).", "r²SCAN single point with band energies, 3 runs (17 atoms, 49 k-points): from 7 s (bands at 19 k-points) to 32 s (bands at 152 k-points) on 16 vCPUs (AMD EPYC), summing to 53 s.", "r²SCAN single point with band energies (17 atoms, 49 k-points, bands at 4 k-points): 9 s on 4 vCPUs (AMD EPYC).", "r²SCAN+SOC single point with band energies, 11 runs (17 atoms, 49 k-points): from 29 s (bands at 14 k-points) to 13 min (bands at 132 k-points) on 16 vCPUs, summing to 46 min.", "BoltzTraP2, band interpolation and Boltzmann transport, 4 runs (17 atoms, 20 bands): from 22 s (596 irreducible k-points) to 2.8 min (1,184 irreducible k-points) on 4 vCPUs (Intel Xeon), summing to 8.2 min.", "Together these used 13 vCPU-hours."]}}